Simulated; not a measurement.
{"step": "Ir(EtCp)(cod)* → Ir(EtCp)* + cod*", "abbreviations": {"EtCp": "ethylcyclopentadienyl, C7H9", "cod": "1,5-cyclooctadiene, C8H12"}, "face": "IrSi(011)", "about": "Part of a network of reactions for the thermal atomic layer deposition of IrSi on itself. The slab was cut from the crystal at rev-vdW-DF2's lattice (a = 5.556, b = 3.295, c = 6.265 Å), and is 7.4 Å thick, with its lowest 50% of atoms held and Si outermost. In rev-vdW-DF2 it had the lowest surface energy, by only 1 to 3%, of 38 endings of 9 low-index faces that aren't polar, each in its smallest cell, at chemical potentials midway between those of the film's equilibria with its two neighbouring solids. In rev-vdW-DF2's tests of this slab with Cl, CO and an adatom, a finer k-mesh than the energies' moved an energy of adsorption by up to 0.03 eV (1.6%), and more held layers by 0.07 eV (4.1%), where the percentages are of those energies' mean size.", "method": "Plane-wave PAW DFT in our DFT code. rev-vdW-DF2 made the structures and vibrations, from starts that learned potentials proposed, and r²SCAN+rVV10, optB88-vdW and RPBE are single points on those structures. optB88-vdW is close kin to rev-vdW-DF2, so their agreement shows little, and RPBE has no dispersion, so it binds large fragments too weakly. A star marks what is adsorbed. Each fragment is alone in its cell on a clean face, where a film that grows is crowded and rough. Energies are electronic, with no zero-point energy unless they say so. The slab is Ir48Si48, with its lowest 48 atoms held, in a cell of 1.57 nm² by 27.5 Å, with a dipole correction. Its k-mesh is 2×2 shifted for structures and 2×2 shifted for energies, which are extrapolated from a Gaussian smearing of 0.2 eV. Each energy had a search for lower electronic states. rev-vdW-DF2's also tested for a magnet, and the other methods have spin only where it found one. Wavenumbers are with the slab held still, so by the reduced mass the stretch of a bond to one of its atoms is too low, by up to about half where that atom is much the lighter. Reactants and products are each at their lowest found, and apart, from runs that aren't among those timed here. For a metal complex that any cycle doses, a whole silane, H2, O2, O3 and N2O, that is only among the forms in which it lands from the gas. Free molecules and solids were relaxed in rev-vdW-DF2 too, in cells and meshes of their own, and each method has one cutoff for them and the slab. Atoms count as bonded within 1.22 times the sum of their covalent radii plus 0.1 Å, and hollows of different stacking aren't told apart.", "search": "The learned potential PET-MAD began 64 scans, and refined the lowest. Another learned potential climbed from 32 copies of the lowest tops. A second search began from a low pose of Ir(EtCp)(cod)* that DFT had relaxed. DFT tried 3 of the lowest paths, and a lower one may exist. Moves between sites and conformers are taken to be faster than the step. One calculator jumped between all these structures, which is the likely cause of any warning on its trajectory's energy.", "known_errors": ["Against 15 barriers of small molecules on Ru, Rh, Ir and NiAl, derived from measurements (three are those of functionals that match molecular beams, one of them RPBE), the mean absolute error was 0.41 eV (46% of the mean size) in rev-vdW-DF2, 0.50 (55%) in r²SCAN+rVV10, 0.35 (39%) in optB88-vdW and 0.16 (18%) in RPBE. On average rev-vdW-DF2 put the 7 from the gas 0.56 eV (77%) too low, the 5 splittings on the surface 0.29 eV (31%) too low and the 3 recombinations 0.28 eV (22%) too high. In rev-vdW-DF2, 29 differences between them of over 0.2 eV (0.87 on average) were 58% off, and 86% had the right sign. So rev-vdW-DF2 missed our pass mark (0.2 eV and 25%, with differences under 50% off and 85% right in sign). RPBE met it. Trends between faces are barely tested. No measured case had a halogen, a precursor or a large ligand, or was on Mo or a silicide.", "In all 26 whole reactions that were checked against tabulated enthalpies (of metal halides, carbonyls and RuO₄), all four methods put the way from the gaseous precursor to the film too far uphill, by a mean 1.6 to 1.9 eV a molecule (47% to 57% of the mean size). Their spread doesn't show this error, and how it's shared among the steps is unknown.", "A random 162 steps were searched again on PET-MAD alone, about three times as hard and from another seed. In rev-vdW-DF2 its top was over 0.1 eV lower (about 14% of a typical barrier) in 24, and that much higher in 11. Only 10 of the lower ones were converged saddles that lead to the products, and those were at most 0.5 eV lower.", "As a test of the program alone, VASP made r²SCAN+rVV10 single points on the same structures for 1099 steps of smaller fragments without spin. Its barriers differed from our DFT code's by a mean 0.004 eV (0.6% of their mean size), and by at most 0.03."], "outcome": "On the lowest proposed path DFT couldn't converge this step's saddle, so the barrier is only an estimate, which may be too high or too low. The top is no stationary point: DFT relaxed it with its reacting coordinates held where PET-MAD's path was highest, and with springs on any other bond within the adsorbate that was about to part. Its distances from the slab were held too, as a first relaxation slid away from that point or was otherwise unsound. ", "reaction_energy_eV": {"rev-vdW-DF2": -2.05, "r²SCAN+rVV10": -2.68, "optB88-vdW": -1.71, "RPBE": -1.86, "range": "0.97 eV, 47% of their mean size (0.97 eV without RPBE)", "signs": "agree"}, "in_rev-vdW-DF2": {"apart": {"Ir(EtCp)(cod)*": "Ir to 1 Si", "Ir(EtCp)*": "Ir to 2 Ir and 2 Si", "cod*": "C to 1 Ir (×2); C to 1 Si (×2)"}, "at_the_top": {"bonds_to_the_slab_Å": {"C18–Si(s)": [1.9]}, "own_bonds_Å": {"C2–C6": 1.52, "Ir1–C9": 2.23, "C6–C9": 1.5, "Ir1–C10": 2.17, "C9–C10": 1.44, "Ir1–C12": 2.27, "C10–C12": 1.45, "Ir1–C14": 2.3, "C12–C14": 1.41, "Ir1–C16": 2.24, "C9–C16": 1.44, "C14–C16": 1.44, "Ir1–C18": 2.26, "Ir1–H19": 1.79, "C18–H19": 1.24, "Ir1–C20": 2.08, "C18–C20": 1.49, "C20–C22": 1.5, "C22–C25": 1.52, "Ir1–C28": 2.3, "C25–C28": 1.53, "Ir1–C30": 2.23, "C28–C30": 1.42, "C30–C32": 1.54, "C18–C35": 1.52, "C32–C35": 1.54}, "bader_charge_e": -0.01, "bader_charges_e": {"Ir1": 0.56, "C2": 0.02, "C6": 0.07, "C9": -0.06, "C10": -0.12, "C12": -0.09, "C14": -0.07, "C16": -0.11, "C18": -0.65, "C20": -0.1, "C22": 0.06, "C25": 0.06, "C28": -0.07, "C30": -0.09, "C32": 0.04, "C35": 0.04}, "work_function_eV": {"clean": 4.95, "with_it": 3.03}, "largest_move_of_a_slab_atom_Å": 0.24, "wavenumbers_cm-1": "20 23 31 64 66 83 92 112 123 152 163 179 199 215 242 254 278 284 306 334 348 380 393 437 446 502 538 561 578 620 630 682 723 761 771 784 795 809 813 825 851 860 866 883 887 897 909 947 963 971 973 993 999 1006 1030 1050 1059 1061 1069 1085 1133 1163 1180 1193 1198 1215 1218 1230 1249 1286 1293 1297 1318 1325 1336 1343 1358 1364 1370 1378 1388 1415 1418 1423 1431 1440 1444 1447 1460 1462 1884 2874 2891 2908 2919 2932 2933 2937 2941 2956 2958 2986 2998 3002 3024 3032 3049 3065 3093 3120 3152"}}, "notes": ["Ir(EtCp)(cod)* is taken as it lands from the gas, with no full bond from its Ir to the slab. A form with one may be much lower, and may be the one in which it lands on another face.", "In RPBE the reactant lies above the free molecule at this structure, so that method's rates here mean little."], "run_times": ["a search for a fragment's poses with the learned potential PET-MAD (133 atoms): 1,322 s on 16 vCPUs (AMD EPYC).", "a search for a step's saddles with the learned potential PET-MAD, 2 runs (133 atoms): 4,277 to 7,407 s each on 16 vCPUs (Intel Xeon).", "rev-vdW-DF2 search for a saddle and its ends in our DFT code, with the learned potential PET-MAD choosing the steps, 2 runs (133 atoms): 3,058 to 7,848 s each on 16 vCPUs (AMD EPYC).", "rev-vdW-DF2 relaxation of a slab in our DFT code (96 atoms): 55 s on 16 vCPUs (AMD EPYC).", "rev-vdW-DF2 single point on a slab in our DFT code, with a search for lower electronic states, 3 runs (96 to 133 atoms): 26 to 382 s each on 16 vCPUs (AMD EPYC).", "r²SCAN+rVV10 single point on a slab in our DFT code, with a search for lower electronic states, 2 runs (96 to 133 atoms): 161 to 305 s each on 16 vCPUs (AMD EPYC).", "optB88-vdW single point on a slab in our DFT code, with a search for lower electronic states, 2 runs (96 to 133 atoms): 31 to 50 s each on 16 vCPUs (AMD EPYC).", "RPBE single point on a slab in our DFT code, with a search for lower electronic states, 2 runs (96 to 133 atoms): 26 to 37 s each on 16 vCPUs (AMD EPYC, Intel Xeon).", "searches for saddles and their ends with a learned potential, and not DFT (133 atoms): 55 s on one shared H100.", "rev-vdW-DF2 relaxation of a held top in our DFT code, with the learned potential PET-MAD choosing the steps (133 atoms): 463 s on 16 vCPUs (Intel Xeon).", "rev-vdW-DF2 force constants of an adsorbate by finite differences in our DFT code, 7 runs (133 atoms): 719 to 2,182 s each on 16 vCPUs (AMD EPYC, Intel Xeon)."]}